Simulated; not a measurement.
{"formula": "C11H8N4", "space_group": "P2_1/m", "property": "Bader charges", "method": {"name": "r²SCAN+rVV10, with Bader's analysis of the density", "program": "our DFT code", "known_error": "In our tests on over 100 crystals, our DFT code's and VASP's mean charges of an element differed by 0.01 e in the median, and by about 0.3 e at most, in perchlorates, where our DFT code's match a calculation with all the electrons."}, "notes": ["Sites are numbered by element in the order of the structure's list, and are given only where an element's atoms differ by 0.05 e or more.", "A Bader charge is not an oxidation state: in a salt it's usually smaller, and in an alloy it also counts how the atoms share the space.", "Our own script averages the atoms' charges, and gives any maximum of the density on a bond between two like atoms of a non-metal or metalloid to those atoms."], "caution": "The crystal's structure or ground state is in some doubt; see the notes after the results.", "structure": {"cell": {"a": 3.788, "b": 13.037, "c": 9.004, "beta": 99.17}, "sites": [["C", "2e", 0.1151, 0.25, 0.1266], ["C", "4f", 0.0248, 0.6544, 0.9675], ["C", "4f", 0.2298, 0.6981, 0.1085], ["C", "4f", 0.3776, 0.1983, 0.6416], ["C", "4f", 0.4124, 0.5203, 0.6759], ["C", "4f", 0.4226, 0.6417, 0.2335], ["H", "2e", 0.406, 0.25, 0.1518], ["H", "2e", 1.0208, 0.25, 0.2349], ["H", "4f", 0.1877, 0.1032, 0.0087], ["H", "4f", 0.1969, 0.606, 0.9101], ["H", "4f", 0.2242, 0.1554, 0.5501], ["N", "4f", 0.2671, 0.586, 0.6018], ["N", "4f", 0.4118, 0.5413, 0.2238]], "relaxed_in": "r²SCAN+rVV10", "starting_structure": "a measured one from the Crystallography Open Database"}, "values": {"mean_charges_e": {"C": 0.42, "H": 0.07, "N": -1.3}, "charges_of_unlike_sites_e": {"C1": 0.01, "C2": 0.02, "C3": -0.02, "C4": -0.02, "C5": 1.68, "C6": 0.65, "H1": 0.02, "H2": 0.05, "H3": 0.04, "H4": 0.04, "H5": 0.16, "N1": -1.25, "N2": -1.35}, "mean_basin_volumes_Å3": {"C": 8.7, "H": 5.9, "N": 18.9}}, "ground_state": {"method": "r²SCAN+rVV10", "program": "our DFT code", "energy_above_hull_meV_per_atom": 311, "magnetic_order": "none"}, "notes_on_the_results": {"notes": ["The remaining notes are on the crystal's structure and ground state.", "Its volume ends 8% smaller and its cell's a ends 6% shorter than in the measured structure from which it began. The calculation leaves out thermal and zero-point expansion.", "In our tests on crystals of molecules, so narrow a gap in r²SCAN+rVV10 was typically 25 to 40% narrower than HSE06's, which may itself be too narrow."]}, "run_times": {"this_property": ["Our DFT code, r²SCAN+rVV10 single point with Bader charges (46 atoms, 96 k-points): 17 s on 16 vCPUs (AMD EPYC)."]}}